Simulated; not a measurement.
{"formula": "Na2AgMnF8", "space_group": "Cmmm", "property": "magnetic ordering temperature, exchange couplings and magnons", "method": {"name": "r²SCAN+U (U = 1.7 eV on Mn) fit to collinear orders' energies, with a classical Monte Carlo", "program": "The DFT code and UppASD 6.0.2", "known_error": "On oxides and fluorides with a U it was mostly too low, and came within a quarter of the measured ordering temperature for 7 of 9 in our first test but only 1 of 11 in a second, where it gave 0.1 to 2 times the measured one, and it was far too high for a ferromagnetic iodide."}, "notes": ["The couplings are from the energies of collinear orders, with the relaxed crystal held. 15 runs were made, in cells of up to 24 atoms. The k-meshes have 30 to 72 points.", "The Curie–Weiss temperature is much rougher than an ordering temperature, and can have the wrong sign where couplings compete.", "A coupling's neighbours are the number of such pairs that an atom of its first site has, on average.", "With a U the couplings and magnons may still be too strong. Classical spins order too low, which can hide that in the temperature.", "The remaining notes are on the crystal's structure and ground state.", "r²SCAN+U can choose the wrong magnetic order, or give one to a crystal that really has none."], "caution": "Some of these results are doubtful; see the notes after them.", "values": {"neel_temperature_K": 35, "mean_field_temperature_K": 151, "curie_weiss_temperature_K": -91, "model_keeps_the_order": true, "magnon_bandwidth_meV": 75, "fastest_magnon_speed_km_per_s": 7.7, "mean_spins_with_what_they_induce_μB": {"Ag": 1.0, "Mn": 3.0}, "chief_couplings": [{"pair": "Ag–Mn", "distance_Å": 3.39, "neighbours": 2, "spins": "opposed", "J_meV": -18.7}, {"pair": "Ag–Ag", "distance_Å": 6.77, "neighbours": 2, "spins": "opposed", "J_meV": -3.2}, {"pair": "Ag–Ag", "distance_Å": 6.77, "neighbours": 2, "spins": "parallel", "J_meV": -1.6}]}, "structure": {"cell": {"a": 6.767, "b": 7.045, "c": 6.78}, "sites": [["Na", "4k", 0, 0, 0.2565], ["Ag", "2b", 0.5, 0, 0], ["Mn", "2c", 0.5, 0, 0.5], ["F", "4g", 0.2046, 0, 0], ["F", "4h", 0.2334, 0, 0.5], ["F", "8n", 0, 0.3234, 0.3044]], "relaxed_in": "r²SCAN+U (U = 1.7 eV on Mn)", "starting_structure": "a calculated one from the Alexandria database"}, "ground_state": {"method": "r²SCAN+U", "program": "dft", "energy_above_hull_meV_per_atom": 28, "magnetic_order": "antiferromagnetic"}, "notes_on_the_results": {"notes": ["They are fitted to E = −Σ J e·e over pairs of unit vectors, so a positive J favours parallel spins. There are 7 couplings, out to 6.8 Å, which take in those of longer bonds. Of the couplings, 4 are too small to tell from none, and taken as none. The fit has no separate term for one bond within that reach, at 6.78 Å, so its coupling is either missing or taken in by others. The fit misses the energies by 0.14 meV per spin, where those energies span 41 meV per spin. Divalent silver is like divalent copper, for which KCuF₃ came out over four times too warm, and it has hardly been tested here.", "All of one atom's couplings add up to: Ag +40.5, Mn +37.4 meV. In such a sum each counts as positive where it favours this order. In the model, parallel spins lie 41 meV per spin above this order, with the structure held.", "In the model this order is stable against every small turn, so no spiral, canting or other order lies lower.", "In one direction its order has next to no stiffness, since its layers or chains are hardly coupled or since couplings cancel, and a lone layer or chain of such spins never quite orders. So the Monte Carlo's figure is only an estimate: the temperature at which the order spreads across the finite sample that was simulated, or across one of its layers. Whether and where the real crystal orders would depend on its anisotropy and on quantum fluctuations, which are left out.", "The magnons are from linear spin-wave theory without anisotropy. The long waves' speed in the slowest direction couldn't be settled.", "With the same couplings, quantum spins that all had one S would have mean-field and Curie–Weiss temperatures (S + 1)/S times as large as these classical ones. But the model's moments differ in size, and if the real spins do too, no such factor holds.", "The remaining notes are on the crystal's structure and ground state.", "In rougher runs, whose k-points may differ, another magnetic order lies only 2.9 meV per Ag or Mn atom above the one that is given, and has a gap in r²SCAN+U that is about 0.3 eV narrower.", "The crystal has moments on Ag, which has no U, and in our tests on such compounds the gap in r²SCAN+U was typically a third of HSE06's."]}, "run_times": {"this_property": ["r²SCAN+U single point, 13 runs (spin-polarised): from 18 s (12 atoms, 72 k-points) to 51 s (24 atoms, 30 k-points) on 4 vCPUs (Intel Xeon), summing to 7.8 min.", "r²SCAN+U single point, 2 runs (24 atoms, 36 k-points, spin-polarised): 13 s each on 16 vCPUs (Intel Xeon).", "UppASD, classical Heisenberg Monte Carlo temperature scan with the model's ground state and spin waves (4 spins and 8 couplings per cell, supercells of some thousands of spins): 33 s on 16 vCPUs (AMD EPYC).", "Together these used 47 vCPU-minutes."]}}